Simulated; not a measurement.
{"formula": "BeSiN2", "space_group": "I-42d", "property": "effective masses", "method": {"name": "r²SCAN without spin–orbit coupling or phonons, as the bare bands' conductivity masses, averaged over each edge's carriers at 300 K", "program": "The DFT code and BoltzTraP2 26.3.1", "known_error": "In our tests against HSE06 with spin–orbit coupling, r²SCAN's mean masses were 8% off for the electrons of 12 semiconductors and 13% off for the holes of nine, which were mostly too light."}, "notes": ["A carrier's mass is the harmonic mean over directions.", "The distance to the next band is the least at one k-point, among the states within 0.1 eV of the edge.", "The remaining notes are on the crystal's structure and ground state.", "The gap in r²SCAN is typically 20 to 30% too narrow, by our tests."], "values": {"electron_mass_mₑ": 0.36, "electron_masses_by_direction_mₑ": {"in the ab plane": 0.31, "along c": 0.54}, "electron_density_of_states_mass_mₑ": 0.39, "effective_density_of_conduction_states_at_300_K_per_cm3": 6.1e+18, "conduction_bottom_at": "Γ", "distance_to_the_next_conduction_band_eV": 0.0, "hole_mass_mₑ": 1.1, "hole_masses_by_direction_mₑ": {"in the ab plane": 1.1, "along c": 1.1}, "hole_density_of_states_mass_mₑ": 4.7, "effective_density_of_valence_states_at_300_K_per_cm3": 2.5e+20, "valence_top_at": "Γ", "distance_to_the_next_valence_band_eV": 0.0}, "structure": {"cell": {"a": 4.05, "c": 8.116}, "sites": [["Be", "4a", 0, 0, 0], ["Si", "4b", 0, 0, 0.5], ["N", "8d", 0.2558, 0.25, 0.125]], "relaxed_in": "r²SCAN", "starting_structure": "a calculated one from the Alexandria database"}, "ground_state": {"method": "r²SCAN", "program": "dft", "energy_above_hull_meV_per_atom": 0, "magnetic_order": "none"}, "run_times": {"this_property": ["r²SCAN single point with band energies, 6 runs (8 atoms, 128 k-points): from 4 s (bands at 84 k-points) to 11 s (bands at 288 k-points) on 4 vCPUs, summing to 51 s.", "BoltzTraP2, band interpolation and Boltzmann transport (8 atoms, 5 bands, 750 irreducible k-points): 68 s on 4 vCPUs (AMD EPYC).", "Together these used 7.9 vCPU-minutes."]}}